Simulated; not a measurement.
{"formula": "NaLiNb2Se4", "space_group": "P-3m1", "property": "effective masses", "method": {"name": "r²SCAN without spin–orbit coupling or phonons, as the bare bands' conductivity masses, averaged over each edge's carriers at 300 K", "program": "The DFT code and BoltzTraP2 26.3.1", "known_error": "In our tests against HSE06 with spin–orbit coupling, r²SCAN's mean masses were 8% off for the electrons of 12 semiconductors and 13% off for the holes of nine, which were mostly too light."}, "notes": ["A carrier's mass is the harmonic mean over directions.", "The distance to the next band is the least at one k-point, among the states within 0.1 eV of the edge.", "Coordinates of k are in the reciprocal axes of the conventional cell."], "structure": {"cell": {"a": 3.545, "c": 14.196}, "sites": [["Na", "1a", 0, 0, 0], ["Li", "1b", 0, 0, 0.5], ["Nb", "2c", 0, 0, 0.2623], ["Se", "2d", "1/3", "2/3", 0.1463], ["Se", "2d", "1/3", "2/3", 0.3785]], "relaxed_in": "r²SCAN", "starting_structure": "a calculated one from the Open Quantum Materials Database"}, "values": {"electron_mass_mₑ": 0.64, "electron_masses_by_direction_mₑ": {"in the ab plane": 0.78, "along c": 0.47}, "electron_density_of_states_mass_mₑ": 2.1, "effective_density_of_conduction_states_at_300_K_per_cm3": 7.6e+19, "conduction_bottom_at": "near k = (0.17, 0.17, 0)", "distance_to_the_next_conduction_band_eV": 0.52, "hole_mass_mₑ": 0.7, "hole_masses_by_direction_mₑ": {"in the ab plane": 0.71, "along c": 0.67}, "hole_density_of_states_mass_mₑ": 0.69, "effective_density_of_valence_states_at_300_K_per_cm3": 1.4e+19, "valence_top_at": "Γ", "distance_to_the_next_valence_band_eV": 0.52}, "ground_state": {"method": "r²SCAN", "program": "dft", "energy_above_hull_meV_per_atom": 1, "magnetic_order": "none"}, "notes_on_the_results": {"notes": ["The remaining notes are on the crystal's structure and ground state.", "At its size, the gap in r²SCAN is typically 20 to 40% too narrow, by our tests, and can be under half the real one."]}, "run_times": {"this_property": ["r²SCAN single point with band energies, 2 runs (8 atoms, 225 k-points): 6 s (bands at 1 k-point) and 11 s (bands at 50 k-points) on 4 vCPUs (AMD EPYC).", "r²SCAN single point with band energies, 4 runs (8 atoms, 225 k-points): from 8 s to 21 s (both of those: bands at 320 k-points) on 16 vCPUs (AMD EPYC), summing to 48 s.", "BoltzTraP2, band interpolation and Boltzmann transport (8 atoms, 4 bands, 486 irreducible k-points): 6 s on 4 vCPUs (AMD EPYC).", "Together these used 14 vCPU-minutes."]}}